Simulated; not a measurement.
{"formula": "SrPdCu2Si", "space_group": "Imm2", "property": "electric field gradients and quadrupole couplings", "method": {"name": "r²SCAN", "program": "our DFT code", "known_error": "In our tests on 74 crystals, 83 quadrupole couplings of various elements lay typically 10% from the measured ones, and within 25% four times in five, though small ones can be far off."}, "notes": ["The gradients are for atoms at rest. Vzz is the tensor's principal value of largest size. A coupling is the size of eQVzz/h, for the isotope's tabulated quadrupole moment Q (Stone, IAEA, INDC(NDS)-0833, 2021). A site's number counts its element's sites in the structure's order.", "The gradient at Pd is what is left of large parts that cancel. In our repeats of gradients over 0.3 × 10²¹ V/m² that passed our other checks, our DFT code's and VASP's sizes differed by over a quarter at 3 of 36 sites of Pd and 12 of 55 of Pt."], "caution": "Some of these results are doubtful; see the notes after them.", "values": {"sites": {"Sr": {"Vzz_1e21_V_per_m2": -2.26, "asymmetry": 0.48, "isotope": "87Sr", "quadrupole_coupling_size_MHz": 16.6, "highest_NQR_line_MHz": 2.72}, "Pd": {"Vzz_1e21_V_per_m2": 9.49, "asymmetry": 0.25, "isotope": "105Pd", "quadrupole_coupling_size_MHz": 151, "highest_NQR_line_MHz": 44.9}, "Cu1": {"Vzz_1e21_V_per_m2": 3.18, "asymmetry": 0.4, "Vzz_axis": "along a", "isotope": "63Cu", "quadrupole_coupling_size_MHz": 16.9, "highest_NQR_line_MHz": 8.68}, "Cu2": {"Vzz_1e21_V_per_m2": 4.84, "asymmetry": 0.17, "Vzz_axis": "along c", "isotope": "63Cu", "quadrupole_coupling_size_MHz": 25.7, "highest_NQR_line_MHz": 12.9}, "Si": {"Vzz_1e21_V_per_m2": -0.42, "asymmetry": 0.97}}}, "structure": {"cell": {"a": 4.383, "b": 4.351, "c": 9.442}, "sites": [["Sr", "2a", 0, 0, 0], ["Pd", "2b", 0, 0.5, 0.2467], ["Cu", "2a", 0, 0, 0.3898], ["Cu", "2b", 0, 0.5, 0.7432], ["Si", "2a", 0, 0, 0.6414]], "relaxed_in": "r²SCAN", "starting_structure": "a calculated one from the Alexandria database"}, "ground_state": {"method": "r²SCAN", "program": "our DFT code", "energy_above_hull_meV_per_atom": 130, "magnetic_order": "none"}, "notes_on_the_results": {"notes": ["By Löwdin's projections, Cu1's d orbitals hold 9.76 electrons, and dxy + dx²−y² − (dxz + dyz)/2 − dz² is −0.02, with z along the axis of Vzz; Cu2's d orbitals hold 9.74 electrons, and dxy + dx²−y² − (dxz + dyz)/2 − dz² is −0.03, with z along the axis of Vzz. These counts move charge from anions to cations, so they compare only between sites with like neighbours, and to about 0.03 electron. A positive imbalance makes Vzz more positive, but uneven p orbitals, which aren't counted, often outweigh it.", "At Sr, Pd and Si, a coarser mesh of k-points may change the gradient by up to a quarter, or by 0.04 × 10²¹ V/m² where it is small.", "Where the asymmetry is near 1, Vzz's sign and axis say little."]}, "run_times": {"this_property": ["Our DFT code, r²SCAN single point with electric field gradients (5 atoms, 4,500 k-points): 30 s on 16 vCPUs (Intel Xeon).", "Our DFT code, r²SCAN single point with electric field gradients (5 atoms, 2,025 k-points): 60 s on 4 vCPUs (Intel Xeon).", "Our DFT code, r²SCAN single point (5 atoms, 972 k-points): 50 s on 4 vCPUs (Intel Xeon).", "Together these used 15 vCPU-minutes."]}}